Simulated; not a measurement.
{"formula": "NaCu2NiCl6", "space_group": "P-1", "property": "band gap", "method": {"name": "HSE06, without phonons or spin–orbit coupling", "program": "dft", "known_error": "In our tests on 44 magnetic insulators of 3d metals, HSE06 missed the measured gap, mostly an edge of absorption, by 0.7 eV on average, and was usually too wide."}, "notes": ["Whether the gap is direct is judged in the zone of the magnetic cell, which is twice as large as the crystal's primitive cell and folds its bands.", "HSE06 can hold up moments and open a false gap in a compound that is really a metal, as many with one d electron or a mixed valence are.", "The remaining notes are on the crystal's structure and ground state.", "r²SCAN binds monovalent Cu in halides too weakly against divalent Cu and the metal, by 0.3 to 0.5 eV for each Cu atom in our tests against measurement. So it makes the real CuCl, CuBr and CuI unstable, and halides with less Cu too stable.", "r²SCAN+U can choose the wrong magnetic order, or give one to a crystal that really has none."], "values": {"band_gap_eV": 0.14, "gap_type": "direct", "least_direct_gap_eV": 0.14, "sizes_of_the_largest_moments_within_atomic_spheres_μB": {"Ni": 1.69, "Cu": 0.35}}, "structure": {"cell": {"a": 6.084, "b": 6.107, "c": 7.248, "alpha": 69.73, "beta": 65.39, "gamma": 63.98}, "sites": [["Na", "1a", 0, 0, 0], ["Cu", "2i", 0.1652, 0.1879, 0.4764], ["Ni", "1h", 0.5, 0.5, 0.5], ["Cl", "2i", 0.116, 0.4124, 0.7152], ["Cl", "2i", 0.2381, 0.8813, 0.3063], ["Cl", "2i", 0.4471, 0.7396, 0.7228]], "relaxed_in": "r²SCAN+U (U = 2.4 eV on Ni)", "starting_structure": "a calculated one from the Alexandria database"}, "ground_state": {"method": "r²SCAN+U", "program": "dft", "energy_above_hull_meV_per_atom": 38, "band_gap_eV": 0.09, "magnetic_order": "antiferromagnetic"}, "notes_on_the_results": {"notes": ["The remaining notes are on the crystal's structure and ground state.", "The crystal's relaxation began in space group R-3 with 10 atoms in the primitive cell, and didn't keep that symmetry."]}, "run_times": {"this_property": ["HSE06 single point with band energies, 3 runs (20 atoms, 18 k-points, spin-polarised): from 59 s to 2.0 min (both of those: bands at 13 k-points) on 16 vCPUs (Intel Xeon), summing to 4.1 min.", "PBEsol+U single point, 2 runs (20 atoms, 8 k-points, spin-polarised): 12 s each on 4 vCPUs (Intel Xeon).", "PBEsol+U search for the lowest filling of the orbitals (20 atoms, 8 k-points, spin-polarised, light settings): 25 s on 4 vCPUs (Intel Xeon).", "Together these used 68 vCPU-minutes."]}}